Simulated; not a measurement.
{"formula": "LaCuOSe", "space_group": "P4/nmm", "property": "the gap and the moments in a hybrid functional", "method": {"name": "a hybrid functional, starting from the crystal as relaxed in r²SCAN", "program": "dft", "settings": {"hybrid": "PBE0"}, "run_in": "PBE0", "as_run": ["The DFT code calculated the crystal as relaxed in r²SCAN, with no atom moved, in PBE0, which has 25% exact exchange at every range, with the rest of exchange and correlation from PBE."], "in_general": "Bands and any moments are made self-consistent in the hybrid from the ground state's magnetic order, with atoms held and without spin–orbit coupling. The less a crystal screens, the more exact exchange it needs. In our tests against 125 nonmagnetic solids' measured gaps, HSE06 was mostly nearer where PBE0 gave under 5 eV, which averaged 0.5 too wide. PBE0 was nearer above. Beyond 6.5 eV both fell short. The DFT code gives the levels and the moments, and our own scripts find the band edges among them."}, "notes": ["The DFT code calculated the crystal as relaxed in r²SCAN, with no atom moved, in PBE0, which has 25% exact exchange at every range, with the rest of exchange and correlation from PBE."], "structure": {"origin_choice": 2, "cell": {"a": 4.057, "c": 8.815}, "sites": [["La", "2c", 0.25, 0.25, 0.3596], ["Cu", "2a", 0.75, 0.25, 0], ["O", "2b", 0.75, 0.25, 0.5], ["Se", "2c", 0.25, 0.25, 0.8331]], "relaxed_in": "r²SCAN", "starting_structure": "a measured one from the Crystallography Open Database"}, "values": {"band_gap_by_PBE0_in_eV": 3.41}, "notes_on_the_results": {"notes": ["Band gap (PBE0): 3.41 eV, direct, at Γ. r²SCAN's own gap is 1.84 eV, and direct."]}, "run_times": {"this_calculation": ["PBE0 single point with band energies (8 atoms, 64 k-points, bands at 2 k-points): 19 s on 16 vCPUs (AMD EPYC)."]}}